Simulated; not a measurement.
{"formula": "Nb4Rh3Ir", "space_group": "Pmmm", "property": "plasma frequency and Fermi velocity", "method": {"name": "r²SCAN", "program": "The DFT code and BoltzTraP2 26.3.1", "known_error": "In our tests on 28 metals, its plasma frequencies missed the measured ones by 13% in the median and were mostly too high, most of all in the magnets Fe and FeSn, at 1.7 and 2.6 times the measured."}, "notes": ["BoltzTraP2 interpolated the bands from 5184 irreducible k-points. The sums over the Fermi surface are at 300 K, without spin–orbit coupling. The plasma frequency is Drude's, unscreened. All electrons are taken to have one mean free path λ, which isn't calculated. Correlations that make electrons heavier are left out."], "structure": {"cell": {"a": 2.852, "b": 3.856, "c": 11.41}, "sites": [["Nb", "2q", 0, 0, 0.1256], ["Nb", "2q", 0, 0, 0.3763], ["Rh", "1f", 0.5, 0.5, 0], ["Rh", "2t", 0.5, 0.5, 0.2489], ["Ir", "1h", 0.5, 0.5, 0.5]], "relaxed_in": "r²SCAN", "starting_structure": "a calculated one from the Alexandria database"}, "values": {"plasma_frequency_eV": 6.95, "rms_fermi_velocity_1e5_m_per_s": 6.13, "resistivity_times_mean_free_path_1e-16_ohm_m2": 6.65, "lowest_plasma_frequency_eV": 6.17, "highest_plasma_frequency_eV": 7.32, "resistivity_times_mean_free_path_along_best_axis_1e-16_ohm_m2": 6.03, "resistivity_times_mean_free_path_along_worst_axis_1e-16_ohm_m2": 8.39}, "ground_state": {"method": "r²SCAN", "program": "dft", "energy_above_hull_meV_per_atom": 45, "magnetic_order": "none"}, "notes_on_the_results": {"notes": ["The plasma frequency is 7.32 eV along a, 7.30 along b and 6.17 along c, with a root mean square of 6.95. On their own k-mesh, these sums have 0.77 states per eV and atom at the Fermi level.", "The resistivity times λ is 6.03 × 10⁻¹⁶ Ω m² along a, 6.03 along b and 8.39 along c, with a harmonic mean of 6.65."]}, "run_times": {"this_property": ["r²SCAN single point with band energies (8 atoms, 360 k-points, bands at 118 k-points): 34 s on 4 vCPUs (Intel Xeon).", "r²SCAN single point with band energies, 13 runs (8 atoms, 360 k-points): from 6 s (bands at 285 k-points) to 33 s (bands at 1,037 k-points) on 16 vCPUs, summing to 3.9 min.", "BoltzTraP2, band interpolation and Boltzmann transport, 4 runs (8 atoms): from 9 s (11 bands, 118 irreducible k-points) to 29 s (12 bands, 1,873 irreducible k-points) on 4 vCPUs (Intel Xeon), summing to 67 s.", "BoltzTraP2, band interpolation and Boltzmann transport (8 atoms, 12 bands, 5,184 irreducible k-points): 3.2 min on 32 vCPUs (AMD EPYC).", "Together these used 2.8 vCPU-hours."]}}